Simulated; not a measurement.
{"formula": "BeO", "space_group": "P6_3mc", "property": "a dopant's or impurity's charge states, levels and formation energy", "of": {"defect": "Sb on Be's site"}, "series": ["Guests on Be's site in BeO (P6_3mc)", "Sb on Be's site in different crystals"], "results": {"r²SCAN": {"method": {"name": "r²SCAN supercell at one k-point, searched from several starting structures in PBEsol, corrected for its size, and set against HSE06's band edges, with the energies of the states that are stable or nearly so from a larger supercell of 224 atoms", "program": "VASP 6.6.1 for the supercells and the alignment of the band edges, and our DFT code for the host's permittivities, gap in HSE06 and competing phases, with our own scripts for the search, the relaxations and the size correction", "known_error": "As it's run here, against 16 measured levels of s and p elements on a site (12 in Si or Ge), this method was 0.09 eV off on average, or 7% of the gap (34% at worst), where guessing mid-gap is 31% off. That passed our mark. It gave no value for 2 more. The tests of the method as it's run here weren't blind: the calculation, and our rules for which values count, were refined after results on those cases had been seen, though nothing was fitted to them. Formation energies were checked only for 8 interstitial 3d metals in Si, and were 0.43 eV (16%) from measured ones on average, and mostly too low.", "formation_energies": "They are VASP's, all raised by 0.06 eV, which is our DFT code's difference from it on single points at a charge of +1, each with its own elements. That is because VASP's PAW files here are lighter. At a charge of −5 the shifted energy still lies about 0.23 eV above our DFT code's."}, "values": {"host_band_gap_in_HSE06_eV": 9.56, "stable_charges": [3, 2, 1, 0, -1, -2, -3, -4, -5], "transition_levels": [{"charges": "+3/+2", "above_valence_band_eV": 2.83, "below_conduction_band_eV": 6.73}, {"charges": "+2/+1", "above_valence_band_eV": 3.16, "below_conduction_band_eV": 6.4}, {"charges": "+1/0", "above_valence_band_eV": 6.08, "below_conduction_band_eV": 3.48}, {"charges": "0/-1", "above_valence_band_eV": 6.71, "below_conduction_band_eV": 2.85}, {"charges": "-1/-2", "above_valence_band_eV": 7.63, "below_conduction_band_eV": 1.94}, {"charges": "-2/-3", "above_valence_band_eV": 7.91, "below_conduction_band_eV": 1.66}, {"charges": "-3/-4", "above_valence_band_eV": 8.98, "below_conduction_band_eV": 0.58}, {"charges": "-4/-5", "above_valence_band_eV": 9.19, "below_conduction_band_eV": 0.38}], "formation_energy_with_fermi_level_at_valence_band_top_eV": {"+3": -3.19, "+2": -0.36, "+1": 2.8, "0": 8.88, "-1": 15.6, "-2": 23.22, "-3": 31.13, "-4": 40.11, "-5": 49.3}, "formation_energy_with_fermi_level_in_mid_gap_eV": 7.58, "growth_for_these_energies": {"favours_the_defect": "most", "chemical_potentials_from_elements_at_0_K_eV": {"Sb": 0.0, "Be": -3.61}, "in_equilibrium_with": ["elemental Sb", "solid Sb₂O₃ from the Materials Project"]}, "unpaired_electrons": {"+3": 0, "+2": 1, "+1": 0, "0": 1, "-1": 0, "-2": 1, "-3": 0, "-4": 1, "-5": 0}, "capture_of_a_carrier": {"charge_before": 0, "captures": "hole", "zero_phonon_line_eV": 6.08, "relaxation_energy_eV": 1.44, "mean_phonon_energy_meV": 87, "huang_rhys_factor": 16.6, "classical_barrier_to_nonradiative_capture_eV": 3.73, "emission_peak_if_radiative_eV": 4.64, "emission_width_at_300_K_eV": 0.86}}, "bader_charges": {"method": "Bader's partition of r²SCAN's density in our DFT code, on VASP's structures and spins, in units of e. They are usually much smaller than formal charges.", "by_the_cell's_charge": {"+3": {"guest": 3.0, "atom_that_it_replaces": 1.76, "nearest_neighbours": [{"element": "O", "count": 5, "mean_charge": -1.5, "in_the_perfect_crystal": -1.76}]}, "+2": {"guest": 2.42, "atom_that_it_replaces": 1.76, "nearest_neighbours": [{"element": "O", "count": 4, "mean_charge": -1.51, "in_the_perfect_crystal": -1.76}]}, "+1": {"guest": 1.98, "atom_that_it_replaces": 1.76, "nearest_neighbours": [{"element": "O", "count": 4, "mean_charge": -1.61, "in_the_perfect_crystal": -1.76}]}, "0": {"guest": 1.36, "atom_that_it_replaces": 1.76, "nearest_neighbours": [{"element": "O", "count": 4, "mean_charge": -1.65, "in_the_perfect_crystal": -1.76}]}, "−1": {"guest": 0.7, "atom_that_it_replaces": 1.76, "nearest_neighbours": [{"element": "Be", "count": 2, "mean_charge": 1.75, "in_the_perfect_crystal": 1.76}, {"element": "O", "count": 4, "mean_charge": -1.68, "in_the_perfect_crystal": -1.76}]}, "−2": {"guest": 0.1, "atom_that_it_replaces": 1.76, "nearest_neighbours": [{"element": "Be", "count": 2, "mean_charge": 1.75, "in_the_perfect_crystal": 1.76}, {"element": "O", "count": 4, "mean_charge": -1.73, "in_the_perfect_crystal": -1.76}]}, "−3": {"guest": -0.6, "atom_that_it_replaces": 1.76, "nearest_neighbours": [{"element": "Be", "count": 3, "mean_charge": 1.73, "in_the_perfect_crystal": 1.76}, {"element": "O", "count": 2, "mean_charge": -1.71, "in_the_perfect_crystal": -1.76}]}, "−4": {"guest": -1.2, "atom_that_it_replaces": 1.76, "nearest_neighbours": [{"element": "Be", "count": 9, "mean_charge": 1.75, "in_the_perfect_crystal": 1.76}, {"element": "O", "count": 4, "mean_charge": -1.79, "in_the_perfect_crystal": -1.76}]}, "−5": {"guest": -1.89, "atom_that_it_replaces": 1.76, "nearest_neighbours": [{"element": "Be", "count": 12, "mean_charge": 1.74, "in_the_perfect_crystal": 1.76}, {"element": "O", "count": 4, "mean_charge": -1.81, "in_the_perfect_crystal": -1.76}]}}}, "second_code": {"method": "Our DFT code repeated the stable states in r²SCAN as single points on VASP's structures and spins, with its own PAW files and its own energies of the elements. It then searched each for a lower electronic state, with the spin free and the atoms held. The structures, the band edges, any change in a larger supercell and any hydrogen-like estimate are taken from the first calculation, so those aren't checked.", "levels_above_valence_band": {"(+3/+2)": {"VASP_eV": 2.83, "dft_eV": 2.84, "difference_as_percent_of_the_gap": 0.1}, "(+2/+1)": {"VASP_eV": 3.16, "dft_eV": 3.17, "difference_as_percent_of_the_gap": 0.1}, "(+1/0)": {"VASP_eV": 6.08, "dft_eV": 6.06, "difference_as_percent_of_the_gap": -0.2}, "(0/−1)": {"VASP_eV": 6.71, "dft_eV": 6.68, "difference_as_percent_of_the_gap": -0.3}, "(−1/−2)": {"VASP_eV": 7.63, "dft_eV": 7.59, "difference_as_percent_of_the_gap": -0.4}, "(−2/−3)": {"VASP_eV": 7.91, "dft_eV": 7.85, "difference_as_percent_of_the_gap": -0.6}, "(−3/−4)": {"VASP_eV": 8.98, "dft_eV": 8.95, "difference_as_percent_of_the_gap": -0.4}, "(−4/−5)": {"VASP_eV": 9.19, "dft_eV": 9.14, "difference_as_percent_of_the_gap": -0.5}}, "formation_energy_from_the_elements_in_mid_gap": {"VASP_eV": 11.13, "dft_eV": 11.19, "difference_as_percent": 0.6}, "search_by_charge": {"+3": "It found no state more than 0.05 eV lower.", "+2": "It found no state more than 0.05 eV lower.", "+1": "It found no state more than 0.05 eV lower.", "0": "It found no state more than 0.05 eV lower.", "−1": "It found no state more than 0.05 eV lower.", "−2": "It found no state more than 0.05 eV lower.", "−3": "It found no state more than 0.05 eV lower.", "−4": "It found no state more than 0.05 eV lower.", "−5": "It found no state more than 0.05 eV lower."}}, "g0w0": {"method": "Our DFT code ran G₀W₀ from r²SCAN, without spin–orbit coupling, on the host's own cell, with a k-mesh of 5×5×3, and on the defect's closed shells, with the supercell's 104 sites and one k-point. A closed shell's quasiparticle gives the level with the atoms held, and our own code corrects that for the cell's size, taking its charge as a point. VASP's energy of the relaxation that follows is added where an electron leaves, and subtracted where one arrives. A level that takes several electrons at once is the mean of its steps. These levels weren't converged in the cell's size or checked against measurements, and a d or f level can depend strongly on the functional from which G₀W₀ starts.", "host's_gap_eV": 11.27, "levels": {"(+3/+2)": {"r²SCAN's_level_as_percent_of_HSE06's_gap": 30, "G₀W₀'s_level_above_its_valence_band_eV": 3.62, "as_percent_of_its_gap": 32, "steps": [{"from_charge": 3, "to_charge": 2, "G₀W₀'s_level_with_the_atoms_held_eV": 5.1, "r²SCAN's_relaxation_energy_eV": 1.55, "change_in_a_larger_supercell_eV": 0.07}]}, "(+2/+1)": {"r²SCAN's_level_as_percent_of_HSE06's_gap": 33, "G₀W₀'s_level_above_its_valence_band_eV": 3.88, "as_percent_of_its_gap": 34, "steps": [{"from_charge": 1, "to_charge": 2, "G₀W₀'s_level_with_the_atoms_held_eV": 2.7, "r²SCAN's_relaxation_energy_eV": 1.17, "change_in_a_larger_supercell_eV": 0.01}]}, "(+1/0)": {"r²SCAN's_level_as_percent_of_HSE06's_gap": 64, "G₀W₀'s_level_above_its_valence_band_eV": 6.84, "as_percent_of_its_gap": 61, "steps": [{"from_charge": 1, "to_charge": 0, "G₀W₀'s_level_with_the_atoms_held_eV": 8.34, "r²SCAN's_relaxation_energy_eV": 1.45, "change_in_a_larger_supercell_eV": -0.06}]}, "(0/−1)": {"r²SCAN's_level_as_percent_of_HSE06's_gap": 70, "G₀W₀'s_level_above_its_valence_band_eV": 7.37, "as_percent_of_its_gap": 65, "steps": [{"from_charge": -1, "to_charge": 0, "G₀W₀'s_level_with_the_atoms_held_eV": 6.15, "r²SCAN's_relaxation_energy_eV": 1.34, "change_in_a_larger_supercell_eV": -0.12}]}, "(−1/−2)": {"r²SCAN's_level_as_percent_of_HSE06's_gap": 80, "G₀W₀'s_level_above_its_valence_band_eV": 8.46, "as_percent_of_its_gap": 75, "steps": [{"from_charge": -1, "to_charge": -2, "G₀W₀'s_level_with_the_atoms_held_eV": 10.12, "r²SCAN's_relaxation_energy_eV": 1.55, "change_in_a_larger_supercell_eV": -0.12}]}, "(−2/−3)": {"r²SCAN's_level_as_percent_of_HSE06's_gap": 83, "G₀W₀'s_level_above_its_valence_band_eV": 8.66, "as_percent_of_its_gap": 77, "steps": [{"from_charge": -3, "to_charge": -2, "G₀W₀'s_level_with_the_atoms_held_eV": 7.53, "r²SCAN's_relaxation_energy_eV": 1.38, "change_in_a_larger_supercell_eV": -0.25}]}, "(−3/−4)": {"r²SCAN's_level_as_percent_of_HSE06's_gap": 94, "G₀W₀'s_level_above_its_valence_band_eV": 9.99, "as_percent_of_its_gap": 89, "steps": [{"from_charge": -3, "to_charge": -4, "G₀W₀'s_level_with_the_atoms_held_eV": 12.41, "r²SCAN's_relaxation_energy_eV": 1.95, "change_in_a_larger_supercell_eV": -0.47}]}, "(−4/−5)": {"r²SCAN's_level_as_percent_of_HSE06's_gap": 96, "G₀W₀'s_level_above_its_valence_band_eV": 10.04, "as_percent_of_its_gap": 89, "steps": [{"from_charge": -5, "to_charge": -4, "G₀W₀'s_level_with_the_atoms_held_eV": 8.87, "r²SCAN's_relaxation_energy_eV": 1.48, "change_in_a_larger_supercell_eV": -0.3}]}}}}, "HSE06": {"method": {"name": "HSE06 supercell at one k-point, with the atoms relaxed from where r²SCAN left them after a search in PBEsol, and corrected for its size, with r²SCAN's changes of energy in a larger supercell of 224 atoms", "program": "Our DFT code, after the semilocal runs in VASP 6.6.1, with our own scripts for the search, the relaxations and the size correction", "known_error": "As it's run here, against 18 measured levels of s and p elements on a site (13 in Si or Ge), this method was 0.08 eV off on average, or 9% of the gap (36% at worst), and mostly too high, where guessing mid-gap is 32% off. That passed our mark. The tests of the method as it's run here weren't blind: the calculation, and our rules for which values count, were refined after results on those cases had been seen, though nothing was fitted to them."}, "values": {"host_band_gap_eV": 9.56, "stable_charges": [3, 2, 1, 0, -1, -2, -3, -4, -5], "transition_levels": [{"charges": "+3/+2", "above_valence_band_eV": 2.84, "below_conduction_band_eV": 6.73}, {"charges": "+2/+1", "above_valence_band_eV": 3.05, "below_conduction_band_eV": 6.52}, {"charges": "+1/0", "above_valence_band_eV": 5.9, "below_conduction_band_eV": 3.67}, {"charges": "0/-1", "above_valence_band_eV": 6.46, "below_conduction_band_eV": 3.11}, {"charges": "-1/-2", "above_valence_band_eV": 7.47, "below_conduction_band_eV": 2.09}, {"charges": "-2/-3", "above_valence_band_eV": 7.61, "below_conduction_band_eV": 1.96}, {"charges": "-3/-4", "above_valence_band_eV": 8.86, "below_conduction_band_eV": 0.71}, {"charges": "-4/-5", "above_valence_band_eV": 8.9, "below_conduction_band_eV": 0.67}], "capture_of_a_carrier": {"charge_before": 0, "captures": "hole", "zero_phonon_line_eV": 5.9, "relaxation_energy_eV": 1.44, "mean_phonon_energy_meV": 87, "huang_rhys_factor": 16.6, "classical_barrier_to_nonradiative_capture_eV": 3.46, "emission_peak_if_radiative_eV": 4.46, "emission_width_at_300_K_eV": 0.86}}}, "DD-RSH-CAM": {"method": {"name": "DD-RSH-CAM supercell at one k-point, with the atoms relaxed from where r²SCAN left them after a search in PBEsol, and corrected for its size, with r²SCAN's changes of energy in a larger supercell of 224 atoms", "program": "Our DFT code, after the semilocal runs in VASP 6.6.1, with our own scripts for the search, the relaxations and the size correction", "known_error": "As it's run here, against 16 measured levels of s and p elements on a site (13 in Si or Ge), this method was 0.10 eV off on average, or 10% of the gap (42% at worst), and mostly too high, where guessing mid-gap is 31% off. That passed our mark. It gave no value for 2 more. The tests of the method as it's run here weren't blind: the calculation, and our rules for which values count, were refined after results on those cases had been seen, though nothing was fitted to them."}, "values": {"host_band_gap_eV": 11.66, "stable_charges": [3, 2, 1, 0, -1, -2, -3, -5], "further_charges_may_be_stable": true, "transition_levels": [{"charges": "+3/+2", "above_valence_band_eV": 4.57, "below_conduction_band_eV": 7.09}, {"charges": "+2/+1", "above_valence_band_eV": 4.64, "below_conduction_band_eV": 7.02}, {"charges": "+1/0", "above_valence_band_eV": 7.25, "below_conduction_band_eV": 4.41}, {"charges": "0/-1", "above_valence_band_eV": 7.84, "below_conduction_band_eV": 3.82}, {"charges": "-1/-2", "above_valence_band_eV": 8.89, "below_conduction_band_eV": 2.77}, {"charges": "-2/-3", "above_valence_band_eV": 8.89, "below_conduction_band_eV": 2.77}, {"charges": "-3/-5", "above_valence_band_eV": 10.37, "below_conduction_band_eV": 1.3}], "capture_of_a_carrier": {"charge_before": 2, "captures": "electron", "zero_phonon_line_eV": 7.02, "relaxation_energy_eV": 1.37, "mean_phonon_energy_meV": 102, "huang_rhys_factor": 13.4, "classical_barrier_to_nonradiative_capture_eV": 5.84, "emission_peak_if_radiative_eV": 5.66, "emission_width_at_300_K_eV": 0.9}}}}, "agreement": "The functionals r²SCAN, HSE06 and DD-RSH-CAM agree that this defect can turn positive (a donor level) or negative (an acceptor level), but not on its charges: in r²SCAN and HSE06 it is stable at a charge of +3, +2, +1, 0, −1, −2, −3, −4 and −5; in DD-RSH-CAM at +3, +2, +1, 0, −1, −2, −3 and −5. A level counts here however deep it is, and needn't dope the crystal. Further charges may be stable in DD-RSH-CAM. Of the levels that can be compared, (+3/+2) differs most: r²SCAN, HSE06 and DD-RSH-CAM put it 30%, 30% and 39% of the way up their gaps, and differ by 9% of the gap. These results aren't independent: the hybrids start from r²SCAN's structures and spins, or from each other's, and try no other charge, and r²SCAN takes HSE06's band edges.", "formation_energy_from_the_elements_in_mid_gap": {"about": "The guest comes from its element at 0 K, and any atom that it replaces returns to its own, so no compound limits their chemical potentials. The Fermi level is in the middle of HSE06's gap, and each method has its own lowest charge there. The elements have r²SCAN's structures and magnetic orders in each method, but for weak moments and moves worth under 0.05 eV, and any change that r²SCAN found in a larger supercell is added in each. Unless it's noted otherwise, the r²SCAN and rev-vdW-DF2 values are VASP's, shifted by our DFT code's difference from it on single points in r²SCAN. The HSE06 value comes from the same code and supercells as its levels, with no dispersion forces. The rev-vdW-DF2 value comes from single points in VASP on r²SCAN's structures and spins, at each charge within 0.5 eV of the lowest in r²SCAN. HSE06's and rev-vdW-DF2's formation energies haven't been checked against measurements.", "r²SCAN": {"program": "VASP, shifted towards our DFT code", "charge": 1, "energy_eV": 11.19}, "HSE06": {"program": "our DFT code", "charge": 1, "energy_eV": 11.21, "by_charge_with_fermi_level_at_valence_band_top_eV": {"+3": 0.54, "+2": 3.38, "+1": 6.42, "0": 12.32, "−1": 18.78, "−2": 26.25, "−3": 33.86, "−4": 42.72, "−5": 51.61}}, "rev-vdW-DF2": {"program": "VASP, shifted towards our DFT code", "charge": 1, "energy_eV": 10.85}, "agreement": {"on_the_sign": "they agree", "spread_eV": 0.36, "spread_as_percent_of_the_mean_size": 3}}, "explaining_quantities": {"about": "These are for the first supercell, and the charges that came out stable, except those whose energy is only an estimate. Each functional relaxes from the last one's structure, and stops once it's predicted to gain under 8 meV more (16 in r²SCAN, after its first step), so distances may be a few hundredths of an Å off its own minimum, or still the last one's. One k-point can split bonds that should be equal, by as much as 6% for a soft centre in a narrow gap, and so a splitting of that size doesn't show a real distortion. A guest's move off its site may be false too. Orbitals are Kohn–Sham ones at the supercell's one k-point, which misses the band edges, and count from that functional's own valence-band top with no correction for the cell's charge, so they aren't transition levels. The nearest atoms needn't all be bonded.", "host_band_edges_on_r²SCAN's_structure_with_the_mean_potentials_aligned": {"r²SCAN": {"valence_band_top_eV": 0.0, "conduction_band_bottom_eV": 8.57}, "HSE06": {"valence_band_top_eV": -0.89, "conduction_band_bottom_eV": 8.67}}, "host_static_permittivity_in_r²SCAN_principal_values": [6.7, 6.7, 7.5], "r²SCAN": {"moments_and_shares": "within VASP's atomic spheres", "nearest_atoms_of_the_replaced_atom_Å": {"O": [1.64, 1.64, 1.64, 1.65]}, "by_charge": {"+3": {"nearest_atoms_Å": {"O": [1.88, 1.88, 1.88, 1.92, 2.1]}, "guest_off_its_site_Å": 0.23, "largest_move_of_a_host_atom_Å": 0.39, "the_cell's_moment_μB": 0, "highest_filled_orbital": {"eV": -0.33, "percent_on_the_guest": 0}, "lowest_empty_orbital": {"eV": 3.85, "percent_on_the_guest": 33}}, "+2": {"nearest_atoms_Å": {"O": [1.95, 1.96, 1.96, 1.98]}, "guest_off_its_site_Å": 0.05, "largest_move_of_a_host_atom_Å": 0.34, "the_cell's_moment_μB": 1, "moment_on_the_guest_μB": 0.21, "highest_filled_orbital": {"eV": 2.44, "percent_on_the_guest": 29}, "lowest_empty_orbital": {"eV": 3.43, "percent_on_the_guest": 30}}, "+1": {"nearest_atoms_Å": {"O": [2.04, 2.05, 2.05, 2.09]}, "guest_off_its_site_Å": 0.04, "largest_move_of_a_host_atom_Å": 0.45, "the_cell's_moment_μB": 0, "highest_filled_orbital": {"eV": 2.74, "percent_on_the_guest": 27}, "lowest_empty_orbital": {"eV": 6.24, "percent_on_the_guest": 49}}, "0": {"nearest_atoms_Å": {"O": [2.07, 2.07, 2.08, 2.32]}, "guest_off_its_site_Å": 0.2, "largest_move_of_a_host_atom_Å": 0.54, "the_cell's_moment_μB": 1, "moment_on_the_guest_μB": 0.33, "highest_filled_orbital": {"eV": 4.95, "percent_on_the_guest": 48}, "lowest_empty_orbital": {"eV": 6.35, "percent_on_the_guest": 49}}, "-1": {"nearest_atoms_Å": {"O": [2.09, 2.09, 2.1, 2.55], "Be": [2.43, 2.47]}, "guest_off_its_site_Å": 0.29, "largest_move_of_a_host_atom_Å": 0.62, "the_cell's_moment_μB": 0, "highest_filled_orbital": {"eV": 5.13, "percent_on_the_guest": 46}, "lowest_empty_orbital": {"eV": 6.91, "percent_on_the_guest": 46}}, "-2": {"nearest_atoms_Å": {"O": [2.1, 2.25, 2.26, 2.5], "Be": [2.54, 2.54, 2.57, 2.57]}, "guest_off_its_site_Å": 0.32, "largest_move_of_a_host_atom_Å": 0.75, "the_cell's_moment_μB": 1, "moment_on_the_guest_μB": 0.29, "highest_filled_orbital": {"eV": 5.5, "percent_on_the_guest": 45}, "lowest_empty_orbital": {"eV": 6.82, "percent_on_the_guest": 46}}, "-3": {"nearest_atoms_Å": {"O": [2.11, 2.22, 2.61, 2.62], "Be": [2.23, 2.54, 2.54, 2.62, 2.62]}, "guest_off_its_site_Å": 0.63, "largest_move_of_a_host_atom_Å": 1.09, "the_cell's_moment_μB": 0, "highest_filled_orbital": {"eV": 5.3, "percent_on_the_guest": 46}, "lowest_empty_orbital": {"eV": 8.14, "percent_on_the_guest": 33}}, "-4": {"nearest_atoms_Å": {"O": [2.3, 2.47, 2.48, 2.48], "Be": [2.52, 2.56, 2.56, 2.58, 2.58, 2.59, 2.6, 2.64]}, "guest_off_its_site_Å": 0.2, "largest_move_of_a_host_atom_Å": 0.85, "the_cell's_moment_μB": 1, "moment_on_the_guest_μB": 0.31, "highest_filled_orbital": {"eV": 6.08, "percent_on_the_guest": 44}, "lowest_empty_orbital": {"eV": 7.35, "percent_on_the_guest": 43}}, "-5": {"nearest_atoms_Å": {"Be": [2.35, 2.4, 2.5, 2.53, 2.55, 2.61, 2.72, 2.72], "O": [2.45, 2.47, 2.52, 2.55]}, "guest_off_its_site_Å": 0.12, "largest_move_of_a_host_atom_Å": 0.99, "the_cell's_moment_μB": 0, "highest_filled_orbital": {"eV": 5.45, "percent_on_the_guest": 37}, "lowest_empty_orbital": {"eV": 9.4, "percent_on_the_guest": 3}}}}, "HSE06": {"moments_and_shares": "Hirshfeld's and Voronoi's, in our DFT code", "nearest_atoms_of_the_replaced_atom_Å": {"O": [1.64, 1.64, 1.64, 1.65]}, "by_charge": {"+3": {"nearest_atoms_Å": {"O": [1.86, 1.86, 1.87, 1.92, 2.09]}, "guest_off_its_site_Å": 0.22, "largest_move_of_a_host_atom_Å": 0.41, "the_cell's_moment_μB": 0, "highest_filled_orbital": {"eV": -0.35, "percent_on_the_guest": 0}, "lowest_empty_orbital": {"eV": 5.24, "percent_on_the_guest": 32}}, "+2": {"nearest_atoms_Å": {"O": [1.94, 1.95, 1.95, 1.97]}, "guest_off_its_site_Å": 0.04, "largest_move_of_a_host_atom_Å": 0.33, "the_cell's_moment_μB": 1, "moment_on_the_guest_μB": 0.28, "highest_filled_orbital": {"eV": 2.83, "percent_on_the_guest": 30}, "lowest_empty_orbital": {"eV": 4.67, "percent_on_the_guest": 30}}, "+1": {"nearest_atoms_Å": {"O": [2.03, 2.04, 2.04, 2.09]}, "guest_off_its_site_Å": 0.04, "largest_move_of_a_host_atom_Å": 0.45, "the_cell's_moment_μB": 0, "highest_filled_orbital": {"eV": 3.03, "percent_on_the_guest": 28}, "lowest_empty_orbital": {"eV": 7.29, "percent_on_the_guest": 37}}, "0": {"nearest_atoms_Å": {"O": [2.06, 2.07, 2.08, 2.33]}, "guest_off_its_site_Å": 0.21, "largest_move_of_a_host_atom_Å": 0.54, "the_cell's_moment_μB": 1, "moment_on_the_guest_μB": 0.46, "highest_filled_orbital": {"eV": 5.27, "percent_on_the_guest": 40}, "lowest_empty_orbital": {"eV": 7.29, "percent_on_the_guest": 39}}, "-1": {"nearest_atoms_Å": {"O": [2.09, 2.1, 2.1, 2.56], "Be": [2.43, 2.48]}, "guest_off_its_site_Å": 0.29, "largest_move_of_a_host_atom_Å": 0.63, "the_cell's_moment_μB": 0, "highest_filled_orbital": {"eV": 5.47, "percent_on_the_guest": 38}, "lowest_empty_orbital": {"eV": 8.01, "percent_on_the_guest": 34}}, "-2": {"nearest_atoms_Å": {"O": [2.1, 2.27, 2.27, 2.5], "Be": [2.54, 2.54, 2.56, 2.57]}, "guest_off_its_site_Å": 0.33, "largest_move_of_a_host_atom_Å": 0.76, "the_cell's_moment_μB": 1, "moment_on_the_guest_μB": 0.43, "highest_filled_orbital": {"eV": 5.81, "percent_on_the_guest": 37}, "lowest_empty_orbital": {"eV": 7.67, "percent_on_the_guest": 35}}, "-3": {"nearest_atoms_Å": {"O": [2.09, 2.23, 2.61, 2.61], "Be": [2.25, 2.53, 2.54]}, "guest_off_its_site_Å": 0.62, "largest_move_of_a_host_atom_Å": 1.08, "the_cell's_moment_μB": 0, "highest_filled_orbital": {"eV": 5.66, "percent_on_the_guest": 37}, "lowest_empty_orbital": {"eV": 9.24, "percent_on_the_guest": 25}}, "-4": {"nearest_atoms_Å": {"O": [2.3, 2.47, 2.48, 2.49], "Be": [2.51, 2.56, 2.57, 2.57, 2.58, 2.58, 2.61, 2.65]}, "guest_off_its_site_Å": 0.2, "largest_move_of_a_host_atom_Å": 0.85, "the_cell's_moment_μB": 1, "moment_on_the_guest_μB": 0.44, "highest_filled_orbital": {"eV": 6.47, "percent_on_the_guest": 38}, "lowest_empty_orbital": {"eV": 8.29, "percent_on_the_guest": 35}}, "-5": {"nearest_atoms_Å": {"Be": [2.31, 2.37, 2.47, 2.54, 2.56, 2.64, 2.73, 2.73], "O": [2.45, 2.5, 2.5, 2.55]}, "guest_off_its_site_Å": 0.12, "largest_move_of_a_host_atom_Å": 1.0, "the_cell's_moment_μB": 0, "highest_filled_orbital": {"eV": 5.69, "percent_on_the_guest": 32}, "lowest_empty_orbital": {"eV": 10.3, "percent_on_the_guest": 5}}}}, "DD-RSH-CAM": {"moments_and_shares": "Hirshfeld's and Voronoi's, in our DFT code", "nearest_atoms_of_the_replaced_atom_Å": {"O": [1.64, 1.64, 1.64, 1.65]}, "by_charge": {"+3": {"nearest_atoms_Å": {"O": [1.85, 1.85, 1.85, 1.9, 2.05]}, "guest_off_its_site_Å": 0.22, "largest_move_of_a_host_atom_Å": 0.45, "the_cell's_moment_μB": 0, "highest_filled_orbital": {"eV": -0.39, "percent_on_the_guest": 0}, "lowest_empty_orbital": {"eV": 7.85, "percent_on_the_guest": 32}}, "+2": {"nearest_atoms_Å": {"O": [1.93, 1.93, 1.93, 1.97]}, "guest_off_its_site_Å": 0.05, "largest_move_of_a_host_atom_Å": 0.32, "the_cell's_moment_μB": 1, "moment_on_the_guest_μB": 0.27, "highest_filled_orbital": {"eV": 3.45, "percent_on_the_guest": 33}, "lowest_empty_orbital": {"eV": 7.23, "percent_on_the_guest": 31}}, "+1": {"nearest_atoms_Å": {"O": [2.01, 2.02, 2.03, 2.11]}, "guest_off_its_site_Å": 0.05, "largest_move_of_a_host_atom_Å": 0.47, "the_cell's_moment_μB": 0, "highest_filled_orbital": {"eV": 3.63, "percent_on_the_guest": 30}, "lowest_empty_orbital": {"eV": 9.52, "percent_on_the_guest": 37}}, "0": {"nearest_atoms_Å": {"O": [2.05, 2.05, 2.07, 2.35]}, "guest_off_its_site_Å": 0.21, "largest_move_of_a_host_atom_Å": 0.54, "the_cell's_moment_μB": 1, "moment_on_the_guest_μB": 0.47, "highest_filled_orbital": {"eV": 5.77, "percent_on_the_guest": 42}, "lowest_empty_orbital": {"eV": 9.48, "percent_on_the_guest": 39}}, "-1": {"nearest_atoms_Å": {"O": [2.08, 2.09, 2.09, 2.57], "Be": [2.43, 2.47]}, "guest_off_its_site_Å": 0.3, "largest_move_of_a_host_atom_Å": 0.64, "the_cell's_moment_μB": 0, "highest_filled_orbital": {"eV": 6.01, "percent_on_the_guest": 39}, "lowest_empty_orbital": {"eV": 10.2, "percent_on_the_guest": 34}}, "-2": {"nearest_atoms_Å": {"O": [2.08, 2.26, 2.27, 2.53], "Be": [2.54, 2.55, 2.56, 2.57]}, "guest_off_its_site_Å": 0.34, "largest_move_of_a_host_atom_Å": 0.75, "the_cell's_moment_μB": 1, "moment_on_the_guest_μB": 0.44, "highest_filled_orbital": {"eV": 6.44, "percent_on_the_guest": 38}, "lowest_empty_orbital": {"eV": 9.92, "percent_on_the_guest": 36}}, "-3": {"nearest_atoms_Å": {"O": [2.09, 2.22], "Be": [2.25, 2.54, 2.55]}, "guest_off_its_site_Å": 0.63, "largest_move_of_a_host_atom_Å": 1.07, "the_cell's_moment_μB": 0, "highest_filled_orbital": {"eV": 6.32, "percent_on_the_guest": 39}, "lowest_empty_orbital": {"eV": 11.47, "percent_on_the_guest": 24}}, "-5": {"nearest_atoms_Å": {"Be": [2.31, 2.34, 2.47, 2.56, 2.57, 2.66, 2.73, 2.76], "O": [2.44, 2.5, 2.5, 2.54]}, "guest_off_its_site_Å": 0.13, "largest_move_of_a_host_atom_Å": 1.02, "the_cell's_moment_μB": 0, "highest_filled_orbital": {"eV": 6.37, "percent_on_the_guest": 34}, "lowest_empty_orbital": {"eV": 12.48, "percent_on_the_guest": 3}}}}}, "structure": {"host": {"relaxed_in": "r²SCAN", "relaxed_by": "our DFT code", "cell": {"a": 2.691, "c": 4.371}, "sites": [["Be", "2b", "1/3", "2/3", 0], ["O", "2b", "1/3", "2/3", 0.3777]], "starting_structure": "a measured one from the Crystallography Open Database"}, "defect_in_r²SCAN": {"supercell_vectors_Å": [[6.727, 6.991, 0.0], [-2.691, 9.321, 0.0], [4.036, 2.33, 8.741]], "the_16_nearest_atoms_from_the_guest_by_charge_Å": {"+3": [["O", 1.6, -0.93, -0.33], ["O", 0.0, 1.85, -0.33], ["O", -1.6, -0.92, -0.33], ["O", 0.0, 0.0, 1.92], ["O", 0.0, 0.0, -2.1], ["Be", -1.47, -0.85, -2.09], ["Be", 0.0, 1.7, -2.09], ["Be", 1.47, -0.85, -2.1], ["Be", 1.46, 2.46, 0.27], ["Be", 1.4, -2.5, 0.27], ["Be", -2.86, 0.03, 0.27], ["Be", 2.87, 0.01, 0.27], ["Be", -1.42, -2.49, 0.27], ["Be", -1.45, 2.48, 0.27], ["Be", -1.44, -0.82, 2.48], ["Be", 1.43, -0.84, 2.48]], "+2": [["O", -1.62, -0.92, -0.59], ["O", -0.02, 1.86, -0.6], ["O", 1.61, -0.94, -0.61], ["O", -0.02, 0.0, 1.98], ["O", -0.01, 0.0, -2.57], ["Be", -1.45, -0.82, -2.27], ["Be", -0.02, 1.66, -2.28], ["Be", 1.43, -0.83, -2.29], ["Be", 1.42, 2.45, 0.06], ["Be", 2.83, 0.0, 0.06], ["Be", 1.39, -2.46, 0.06], ["Be", -1.43, -2.46, 0.06], ["Be", -2.85, 0.02, 0.06], ["Be", -1.44, 2.46, 0.06], ["Be", 1.41, -0.83, 2.34], ["Be", -0.02, 1.65, 2.34]], "+1": [["O", -1.68, -0.94, -0.68], ["O", -0.04, 1.92, -0.69], ["O", 1.65, -0.98, -0.72], ["O", -0.04, 0.0, 2.08], ["O", -0.03, 0.0, -2.65], ["Be", 2.79, -0.03, -0.02], ["Be", 1.37, 2.44, -0.02], ["Be", 1.38, -2.43, -0.02], ["Be", 1.36, -0.81, 2.31], ["Be", -0.04, 1.62, 2.31], ["Be", -1.46, -2.43, -0.01], ["Be", -1.44, -0.8, 2.31], ["Be", -1.43, 2.46, -0.01], ["Be", -2.84, 0.0, -0.01], ["Be", -0.04, 1.66, -2.31], ["Be", 1.41, -0.84, -2.32]], "0": [["O", 1.71, -0.79, -0.86], ["O", -1.75, -0.77, -0.82], ["O", -0.04, 0.15, 2.08], ["O", -0.04, 2.16, -0.85], ["Be", 1.35, -2.23, -0.12], ["Be", -1.43, -2.22, -0.12], ["Be", 1.37, -0.67, 2.23], ["Be", -1.44, -0.66, 2.23], ["O", -0.03, 0.16, -2.78], ["Be", 2.78, 0.15, -0.14], ["Be", -0.04, 1.77, 2.19], ["Be", -2.84, 0.17, -0.14], ["Be", 1.41, -0.65, -2.42], ["Be", -1.46, -0.64, -2.39], ["Be", 1.32, 2.56, -0.15], ["Be", -1.38, 2.58, -0.14]], "-1": [["O", -1.77, -0.66, -0.9], ["O", -0.02, 0.22, 2.08], ["O", 1.76, -0.66, -0.93], ["Be", 1.27, -2.07, -0.14], ["Be", -1.33, -2.08, -0.14], ["O", -0.01, 2.36, -0.96], ["Be", 1.38, -0.61, 2.19], ["Be", -1.42, -0.59, 2.19], ["Be", -0.02, 1.84, 2.12], ["Be", 2.79, 0.26, -0.2], ["Be", -2.81, 0.27, -0.19], ["O", -0.01, 0.25, -2.84], ["Be", -1.44, -0.54, -2.43], ["Be", 1.42, -0.55, -2.46], ["Be", 1.31, 2.64, -0.2], ["Be", -1.33, 2.64, -0.2]], "-2": [["O", 0.09, -0.06, 2.1], ["O", 0.13, 1.94, -1.13], ["O", -1.62, -1.1, -1.12], ["O", 1.91, -1.12, -1.16], ["Be", -1.22, 2.2, -0.3], ["Be", -2.52, -0.04, -0.3], ["Be", -1.35, -0.85, 2.01], ["Be", 0.07, 1.58, 2.02], ["Be", 1.49, -0.87, 1.98], ["Be", 1.45, 2.29, -0.35], ["Be", -1.29, -2.42, -0.35], ["Be", 2.77, -0.11, -0.34], ["Be", 1.47, -2.38, -0.35], ["O", -1.28, 2.33, 1.42], ["O", -2.66, -0.06, 1.42], ["O", 0.1, -0.07, -3.02]], "-3": [["O", -0.71, 0.41, 1.94], ["O", 1.52, -0.88, -1.36], ["Be", 1.41, -0.82, 1.52], ["Be", -1.71, -0.72, 1.73], ["Be", -0.22, 1.84, 1.74], ["O", -0.2, 2.2, -1.4], ["O", -1.98, -0.95, -1.41], ["Be", 2.55, 0.08, -0.59], ["Be", 1.18, -2.26, -0.6], ["Be", 1.12, 2.36, -0.59], ["Be", -1.51, -2.16, -0.59], ["O", 1.28, -2.41, 1.09], ["Be", -2.87, 0.06, -0.65], ["O", 2.73, 0.06, 1.09], ["Be", -1.49, 2.47, -0.63], ["O", 1.21, 2.48, 1.13]], "-4": [["O", 0.0, 0.01, 2.3], ["O", -1.94, -1.09, -1.07], ["O", -0.01, 2.23, -1.08], ["O", 1.92, -1.11, -1.1], ["Be", 2.52, 0.02, -0.19], ["Be", -1.38, -0.77, 2.01], ["Be", 1.36, -0.79, 2.02], ["Be", -0.01, 1.59, 2.03], ["Be", -1.29, 2.23, -0.2], ["Be", -1.3, -2.23, -0.21], ["Be", 1.29, -2.25, -0.22], ["Be", 1.31, 2.28, -0.23], ["Be", -2.65, 0.01, -0.23], ["Be", -1.41, -0.8, -2.45], ["Be", 0.0, 1.63, -2.46], ["Be", 1.4, -0.81, -2.48]], "-5": [["Be", -1.33, 1.94, 0.05], ["Be", -0.08, 1.42, 1.94], ["O", 1.9, -1.25, -0.91], ["O", -0.1, -0.1, 2.47], ["Be", -0.05, 1.42, -2.06], ["O", -2.03, -1.2, -0.88], ["Be", 2.53, -0.09, -0.06], ["Be", 1.24, 2.22, -0.05], ["O", -0.12, 2.4, -0.84], ["Be", 1.25, -0.87, 2.12], ["Be", -1.39, -2.33, -0.05], ["Be", 1.28, -2.41, -0.07], ["Be", -2.76, -0.09, -0.08], ["Be", 1.31, -0.91, -2.29], ["Be", -1.45, -0.87, 2.22], ["Be", -1.45, -0.89, -2.27]]}}}, "notes": {"on all the methods": ["Charges from +3 to −5 were calculated, in a supercell of 104 atoms whose images lie 9.7 Å apart. There, at one mean-value k-point, away from Γ, VASP relaxed 127 defect structures with PBEsol, and then, with r²SCAN, the best at each charge that the defect held. A relaxation stops, often at its first step in the second functional, once it is predicted to gain under 4 meV more in the first or 8 meV in the second (16 after its first step), and that gain is counted. One that runs out of steps may have up to 50 meV left. The size correction (after Kumagai and Oba) uses a static permittivity of 6.7 to 7.5 by axis. Of the structures in PBEsol, 76 began from random distortions, at charges of +3, +2, +1, 0, −1, −2, −3, −4 and −5, and one of these came to no usable end. Where PBEsol left other forms near the best there, the lowest few were relaxed in r²SCAN too. Last, eleven in PBEsol began from the best structure of a nearby charge. That stage, with its finds carried to nearby charges, lowered the first supercell's own state by 0.05 eV at −3.", "At a charge of −4 and −5 the larger supercell changed the energy by far more than is usual, so the two cells may have relaxed to different structures, and the energies and levels there are less sure.", "Only the nearest neighbours are listed, so longer bonds may be left out.", "Every value leaves out spin–orbit coupling, which in r²SCAN hardly changes the host's gap.", "The host was relaxed with its symmetry kept. On a coarser k-mesh that both codes took, VASP's gap with the supercell's PAW files differs from our DFT code's in HSE06 by +0.000 eV (+0.0%), and in DD-RSH-CAM by −0.006 eV (−0.1%).", "DD-RSH-CAM's share of exact exchange comes from the electronic permittivity in r²SCAN, and wasn't made self-consistent. Fitted to the screening in the random-phase approximation on r²SCAN's bands, its inverse range is 1.55 Å⁻¹.", "The search can still miss a lower structure. In 91 settled defects of a random sample, twelve further random starting structures at each charge that they held lowered the least energy at some Fermi level by over 0.1 eV in 11, in r²SCAN's first supercell. The median of those falls was 0.4 eV (17% of the gap), and the largest 1.9 eV. Counting unstable charges too, 27 of 424 states fell by over 0.1 eV. This record's values include no such further random structures.", "At a charge of −3, the stage with random starts replaced the search's earlier state, for a gain of under 0.5 eV. That earlier state didn't go on to any larger supercell or hybrid, where it could be the lower. ", "To scale any error here, 0.1 eV is 1% of this crystal's gap in HSE06. The tests and other runs of ours that the methods' notes cite mostly used earlier builds of the programs."], "on r²SCAN": ["Aligned by the mean electrostatic potential, HSE06's valence-band top lies 0.89 eV below r²SCAN's, and its conduction-band bottom 0.10 eV above r²SCAN's, whose gap is 8.57 eV with the supercell's settings. Unless it is said below, a deep level stays put while those edges move, so its depth changes by that edge's shift.", "With r²SCAN, VASP also relaxed the states that are stable or nearly so in a larger supercell, of 224 atoms whose images lie 12.5 Å apart, and corrected them likewise. That changed their energies by −0.23 eV at +3, −0.16 eV at +2, −0.16 eV at +1, −0.21 eV at 0, −0.33 eV at −1, −0.44 eV at −2, −0.69 eV at −3, −1.17 eV at −4 and −1.47 eV at −5. The results include those changes, while the structures and the relaxation that follows a capture are the first cell's. Any other charge takes the change of the nearest one that was repeated. Counting from the valence-band top, the first cell alone gave (+3/+2) at 2.76 eV; (+2/+1) at 3.15 eV; (+1/0) at 6.14 eV; (0/−1) at 6.83 eV; (−1/−2) at 7.74 eV; (−2/−3) at 8.16 eV; (−3/−4) at 9.46 eV; (−4/−5) at 9.49 eV. A still larger cell might move (0/−1), (−1/−2), (−2/−3), (−3/−4), (−4/−5) and the formation energy by up to as much again, either way.", "At a charge of +3, it has 5 O at 1.88 to 2.10 Å, where Be had 4 O at 1.64 Å. At a charge of +2, with one unpaired electron and 91% of the atoms' spin on one Sb and four O, it has 4 O at 1.96 Å, where Be had 4 O at 1.64 Å. At a charge of +1, it has 4 O at 2.04 to 2.09 Å, where Be had 4 O at 1.64 Å. At a charge of 0, with one unpaired electron and 51% of the atoms' spin on one Sb, it has 4 O at 2.07 to 2.32 Å, where Be had 4 O at 1.64 Å. At a charge of −1, it has 4 O at 2.09 to 2.55 Å and 2 Be at 2.43 to 2.47 Å, where Be had 4 O at 1.64 Å, and lies 0.3 Å off the site.", "At a charge of 0 the defect can capture a hole from the valence-band top, which frees 6.08 eV. The atoms then move, by 2.2 amu^½ Å in mass-weighted distance, and give 1.44 eV to phonons, so the emission peaks at 4.64 eV. Of that relaxation, 0.43 eV is the correction for the cell's size, mostly for the ions' polarisation beyond it. The motion and its forces are only those within the cell. By the forces that set off that motion, the phonons' mean energy is 87 meV, and so the Huang–Rhys factor is 17. That makes the band 0.83 eV wide at half its height in the cold, and 0.86 eV at 300 K. The two states' parabolas cross 3.7 eV up, which is the classical barrier to capture without light. Any error in HSE06's gap passes into these energies. Stiff modes rule the phonons' mean energy, so the Huang–Rhys factor is a lower bound. The hole is taken from its band's edge, though by this method it first traps itself in this crystal, by 0.62 eV, which would lower the zero-phonon line by as much. In our tests of an earlier version of this method in GaN, emission peaks were 0.15 to 0.9 eV too low, or 4 to 26% of its gap.", "At a charge of −5 the correction for the cell's size is 5.4 eV. It takes the charge as a point, and hasn't been tested here at so high a charge, so what rests on that state is less sure than usual.", "O₂ is taken as no richer than at 1000 K and 1 bar, and all else is at 0 K. With the Fermi level less than 1.06 eV above the valence-band top its energy is below zero, so it would form until it had pushed the Fermi level back.", "The supercell's shape and volume were held, and the strain around this Sb reaches its images, so the formation energies may be too high or too low.", "The size correction reaches 5.4 eV in the first supercell, so the energy at a charge of +3, +2, −3, −4 and −5 is less sure. The charge −4 is stable by only 0.10 eV, which is within this method's error, so it may not be stable at all. Its structure at a charge of −2, −3, −4 and −5 isn't described here, and may differ by bonds that are broken or made. HSE06 often makes so wide a gap too narrow, by a few tenths of an eV or, in the widest, by over 2 eV, so levels may lie further from one edge or both than is given, and one just inside the true gap may be missed. The edges' error also passes into the formation energies of charged states, and of those with a shallow or localised carrier.", "The chemical potentials rest on energies at 0 K in r²SCAN, by our DFT code, of the elements, the host and any competing phases, each relaxed within its symmetry and searched for lower magnetic states in small cells. Those phases were picked from lists of known and predicted crystals by earlier calculations and learned potentials' estimates, so one may have been missed. Unmeasured cells that seem to be only the host with a little of the guest weren't counted.", "The potentials depend on a compound that is made of molecules, and is counted as a solid at 0 K. If it's a gas in a real growth, the defect's cost could differ by an eV or more."], "on HSE06": ["Our DFT code then relaxed the perfect cell and nine of the defect's structures in HSE06, on the same lattice. The perfect cell's atoms hardly moved. The valence-band top and the gap of 9.56 eV are HSE06's by our DFT code for the crystal's own cell, whose atoms were relaxed likewise, but on a k-mesh and with its symmetry kept. That hardly changed the gap.", "At each structure's end our DFT code searched for a lower electronic state, with the net spin free. The atoms were held in that search, so it can miss a state that is lower only once they have moved. For the states that count it found none more than 0.03 eV lower.", "With r²SCAN, VASP also relaxed the states that are stable or nearly so in a larger supercell, of 224 atoms whose images lie 12.5 Å apart, and corrected them likewise. That changed their energies by −0.23 eV at +3, −0.16 eV at +2, −0.16 eV at +1, −0.21 eV at 0, −0.33 eV at −1, −0.44 eV at −2, −0.69 eV at −3, −1.17 eV at −4 and −1.47 eV at −5. HSE06 wasn't run in that cell, and its energies at those charges are given the same changes. A still larger cell might move a level by up to as much again, either way. Any other charge takes the change of the nearest one that was repeated.", "As the Fermi level rises through the gap, the defect's charge goes from +3 to +2, then +1, then 0, then −1, then −2, then −3, then −4, then −5. (+3/+2) lies 2.84 eV above the valence-band top and 6.73 eV below the conduction-band bottom. (+2/+1) lies 3.05 eV above the valence-band top and 6.52 eV below the conduction-band bottom. (+1/0) lies 5.90 eV above the valence-band top and 3.67 eV below the conduction-band bottom. (0/−1) lies 6.46 eV above the valence-band top and 3.11 eV below the conduction-band bottom. (−1/−2) lies 7.47 eV above the valence-band top and 2.09 eV below the conduction-band bottom. (−2/−3) lies 7.61 eV above the valence-band top and 1.96 eV below the conduction-band bottom. (−3/−4) lies 8.86 eV above the valence-band top and 0.71 eV below the conduction-band bottom. (−4/−5) lies 8.90 eV above the valence-band top and 0.67 eV below the conduction-band bottom.", "Counting from the valence-band top, the study from r²SCAN's energies, in the same gap, has (+3/+2) at 2.83 eV; (+2/+1) at 3.16 eV; (+1/0) at 6.08 eV; (0/−1) at 6.71 eV; (−1/−2) at 7.63 eV; (−2/−3) at 7.91 eV; (−3/−4) at 8.99 eV; (−4/−5) at 9.19 eV.", "At a charge of +3, it has 5 O at 1.86 to 2.09 Å, where Be had 4 O at 1.64 Å. At a charge of +2, with one unpaired electron and 88% of the atoms' spin on one Sb and four O, it has 4 O at 1.94 to 1.97 Å, where Be had 4 O at 1.64 Å. At a charge of +1, it has 4 O at 2.03 to 2.09 Å, where Be had 4 O at 1.64 Å. At a charge of 0, with one unpaired electron and 46% of the atoms' spin on one Sb, it has 4 O at 2.06 to 2.33 Å, where Be had 4 O at 1.64 Å. At a charge of −1, it has 3 O at 2.09 Å and 2 Be at 2.43 to 2.48 Å, where Be had 4 O at 1.64 Å (of which 1 O is now 2.56 Å away), and lies 0.3 Å off the site.", "The defect's own relaxation in HSE06 gained 0.02 eV at +3, 0.01 eV at +2, 0.00 eV at +1, 0.01 eV at 0, 0.01 eV at −1, 0.01 eV at −2, 0.02 eV at −3, 0.01 eV at −4 and 0.03 eV at −5.", "At a charge of 0 the defect can capture a hole from the valence-band top, which frees 5.90 eV. The atoms then move, by 2.3 amu^½ Å in mass-weighted distance, and give 1.44 eV to phonons, so the emission peaks at 4.46 eV. Of that relaxation, 0.42 eV is the correction for the cell's size, mostly for the ions' polarisation beyond it. The motion and its forces are only those within the cell. By the forces that set off that motion, the phonons' mean energy is 87 meV, and so the Huang–Rhys factor is 17. That makes the band 0.83 eV wide at half its height in the cold, and 0.86 eV at 300 K. The two states' parabolas cross 3.5 eV up, which is the classical barrier to capture without light. Any error in HSE06's gap passes into these energies. Stiff modes rule the phonons' mean energy, so the Huang–Rhys factor is a lower bound. This hybrid's light, as it's calculated here, wasn't checked against measurement.", "At a charge of −5 the correction for the cell's size is 7.2 eV. It takes the charge as a point, and hasn't been tested here at so high a charge, so what rests on that state is less sure than usual.", "The charges +2, −2 and −4 are stable by 0.10 eV at most, which is within this method's error, so they may not all be stable. HSE06 often makes so wide a gap too narrow, by a few tenths of an eV or, in the widest, by over 2 eV, so levels may lie further from one edge or both than is given, and one just inside the true gap may be missed."], "on DD-RSH-CAM": ["Our DFT code then relaxed the perfect cell and nine of the defect's structures in DD-RSH-CAM, on the same lattice. The perfect cell's atoms hardly moved. The valence-band top and the gap of 11.66 eV are DD-RSH-CAM's by our DFT code for the crystal's own cell, whose atoms were relaxed likewise, but on a k-mesh and with its symmetry kept. That narrowed the gap by 0.01 eV. DD-RSH-CAM's share of exact exchange falls from 100% at short range to 34% at long range, which is the inverse of the crystal's electronic permittivity, and is half way between at 0.3 Å.", "At each structure's end our DFT code searched for a lower electronic state, with the net spin free. The atoms were held in that search, so it can miss a state that is lower only once they have moved. For the states that count it found none more than 0.03 eV lower.", "With r²SCAN, VASP also relaxed the states that are stable or nearly so in a larger supercell, of 224 atoms whose images lie 12.5 Å apart, and corrected them likewise. That changed their energies by −0.23 eV at +3, −0.16 eV at +2, −0.16 eV at +1, −0.21 eV at 0, −0.33 eV at −1, −0.44 eV at −2, −0.69 eV at −3, −1.17 eV at −4 and −1.47 eV at −5. DD-RSH-CAM wasn't run in that cell, and its energies at those charges are given the same changes. A still larger cell might move a level by up to as much again, either way. Any other charge takes the change of the nearest one that was repeated.", "As the Fermi level rises through the gap, the defect's charge goes from +3 to +2, then +1, then 0, then −1, then −2, then −3, then −5. (+3/+2) lies 4.57 eV above the valence-band top and 7.09 eV below the conduction-band bottom. (+2/+1) lies 4.64 eV above the valence-band top and 7.02 eV below the conduction-band bottom. (+1/0) lies 7.25 eV above the valence-band top and 4.41 eV below the conduction-band bottom. (0/−1) lies 7.84 eV above the valence-band top and 3.82 eV below the conduction-band bottom. (−1/−2) lies 8.89 eV above the valence-band top and 2.77 eV below the conduction-band bottom. (−2/−3) lies 8.89 eV above the valence-band top and 2.77 eV below the conduction-band bottom. (−3/−5) lies 10.37 eV above the valence-band top and 1.30 eV below the conduction-band bottom. It takes more than one electron at once, but there the charge −4 lies 0.04 eV higher, so near that a negative U isn't shown.", "Counting from the valence-band top, the study from r²SCAN's energies, in HSE06's gap of 9.6 eV, has (+3/+2) at 2.83 eV; (+2/+1) at 3.16 eV; (+1/0) at 6.08 eV; (0/−1) at 6.71 eV; (−1/−2) at 7.63 eV; (−2/−3) at 7.91 eV; (−3/−4) at 8.99 eV; (−4/−5) at 9.19 eV. That puts (+3/+2) 6.73 eV, (+2/+1) 6.41 eV, (+1/0) 3.48 eV, (0/−1) 2.85 eV, (−1/−2) 1.94 eV, (−2/−3) 1.66 eV, (−3/−4) 0.58 eV and (−4/−5) 0.38 eV below HSE06's conduction-band bottom.", "At a charge of +3, it has 5 O at 1.85 to 2.05 Å, where Be had 4 O at 1.64 Å. At a charge of +2, with one unpaired electron and 89% of the atoms' spin on one Sb and four O, it has 4 O at 1.93 to 1.97 Å, where Be had 4 O at 1.64 Å. At a charge of +1, it has 4 O at 2.01 to 2.11 Å, where Be had 4 O at 1.64 Å. At a charge of 0, with one unpaired electron and 47% of the atoms' spin on one Sb, it has 4 O at 2.05 to 2.35 Å, where Be had 4 O at 1.64 Å. At a charge of −1, it has 3 O at 2.09 Å and 2 Be at 2.43 to 2.47 Å, where Be had 4 O at 1.64 Å (of which 1 O is now 2.57 Å away), and lies 0.3 Å off the site.", "The defect's own relaxation in DD-RSH-CAM gained 0.08 eV at +3, 0.03 eV at +2, 0.02 eV at +1, 0.02 eV at 0, 0.02 eV at −1, 0.02 eV at −2, 0.05 eV at −3, 0.03 eV at −4 and 0.09 eV at −5.", "At a charge of +2 the defect can capture an electron from the conduction-band bottom, which frees 7.02 eV. The atoms then move, by 1.2 amu^½ Å in mass-weighted distance, and give 1.37 eV to phonons, so the emission peaks at 5.66 eV. Of that relaxation, 0.41 eV is the correction for the cell's size, mostly for the ions' polarisation beyond it. The motion and its forces are only those within the cell. By the forces that set off that motion, the phonons' mean energy is 102 meV, and so the Huang–Rhys factor is 13. That makes the band 0.88 eV wide at half its height in the cold, and 0.90 eV at 300 K. The two states' parabolas cross 5.8 eV up, which is the classical barrier to capture without light. Any error in DD-RSH-CAM's gap passes into these energies. Stiff modes rule the phonons' mean energy, so the Huang–Rhys factor is a lower bound. This hybrid's light, as it's calculated here, wasn't checked against measurement.", "At a charge of −5 the correction for the cell's size is 7.2 eV. It takes the charge as a point, and hasn't been tested here at so high a charge, so what rests on that state is less sure than usual.", "The charges +2 and −2 are stable by 0.03 eV at most, which is within this method's error, so they may not all be stable. In our tests on oxides of Zn, Cd or main-group metals, DD-RSH-CAM's gap was usually wider than the measured one, in nine of them by 0.7 eV on average. So this gap may be too wide, and levels may lie nearer one edge or both than is given."]}, "run_times": ["HSE06 single point, with a search for lower states, in our DFT code, 2 runs (104 atoms): 123 to 162 s each on 8 vCPUs (AMD EPYC, Intel Xeon).", "HSE06 relaxation, with a search for lower states, in our DFT code, 10 runs (104 atoms): 61 to 1,493 s each on 8 vCPUs (AMD EPYC, Intel Xeon).", "HSE06 band edges of the host in our DFT code, 2 runs (4 atoms): 5 to 6 s each on 16 vCPUs (AMD EPYC).", "HSE06 relaxation of the host's own cell in our DFT code (4 atoms): 7 s on 8 vCPUs (AMD EPYC).", "DD-RSH-CAM single point, with a search for lower states, in our DFT code, 2 runs (104 atoms): 167 to 230 s each on 8 vCPUs (AMD EPYC, Intel Xeon).", "DD-RSH-CAM relaxation, with a search for lower states, in our DFT code, 10 runs (104 atoms): 119 to 2,139 s each on 8 vCPUs (AMD EPYC, Intel Xeon).", "DD-RSH-CAM band edges of the host in our DFT code (4 atoms): 6 s on 16 vCPUs (AMD EPYC).", "DD-RSH-CAM relaxation of the host's own cell in our DFT code (4 atoms): 14 s on 8 vCPUs (AMD EPYC).", "DD-RSH-CAM band edges of the host in our DFT code (4 atoms): 28 s on 8 vCPUs (Intel Xeon).", "HSE06 single point of a reference in our DFT code, 2 runs (2 atoms): 10 to 36 s each on 8 vCPUs (AMD EPYC).", "r²SCAN single point, with a search for lower states, in our DFT code, 10 runs (104 atoms): 35 to 152 s each on 8 vCPUs (AMD EPYC, Intel Xeon).", "r²SCAN single point of a reference in our DFT code, 2 runs (2 atoms): 3 to 5 s each on 8 vCPUs (AMD EPYC).", "G₀W₀ of the host in our DFT code (4 atoms): 12 s on 16 vCPUs (Intel Xeon).", "G₀W₀ of a doped supercell in our DFT code, 5 runs (104 atoms): 37 to 79 s each on 16 vCPUs (AMD EPYC, Intel Xeon)."]}